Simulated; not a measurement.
{"formula": "Mg2NF", "space_group": "I4_1/amd", "property": "point defect", "of": {"defect": "interstitial F"}, "method": {"name": "r²SCAN supercell at one k-point, searched from several starting structures in PBEsol, relaxed in VASP, given its energies by single points in our DFT code, corrected for its size, and set against HSE06's band edges", "program": "VASP 6.6.1 for the supercells' structures, with our DFT code for their energies, our DFT code for the band edges and the permittivity, and pydefect 0.10.1 for the correction", "known_error": "This sort of defect wasn't checked systematically, but donors' levels deeper than 0.1 eV were 0.4 eV from measured ones on average, and anion vacancies' 0.6 eV, and localised holes were up to 0.8 eV too deep; formation energies were 0.5 eV off for Schottky and Frenkel pairs, nearly all in halides, and a like calculation of neutral oxygen vacancies was 0.8 eV off. All those tests but the oxygen vacancies' had VASP's energies for the supercells, and not our DFT code's. The cells weren't relaxed again in our DFT code, which would usually change the energies only slightly. A capture's relaxation and emission peak are more sensitive to that."}, "notes": ["Charges from +3 to −1 were calculated, in a supercell of 72 atoms whose images lie 10.1 Å apart. There, at one mean-value k-point, away from Γ, VASP relaxed 15 defect structures with PBEsol, and then, with r²SCAN, the best at each charge that the defect held. A relaxation stops, often at its first step in the second functional, once it is predicted to gain under 4 meV more in the first or 8 meV in the second, and that gain is counted. One that runs out of steps may have up to 50 meV left. The size correction (after Kumagai and Oba) uses a static permittivity of 9.0 to 12.5 by axis.", "F₂ and N₂ are taken as no richer than at 1000 K and 1 bar, and all else is at 0 K.", "The remaining notes are on the crystal's structure and ground state.", "The gap in r²SCAN is typically 20 to 30% too narrow, by our tests."], "caution": "Some of these results are doubtful; see the notes after them.", "structure": {"origin_choice": 2, "cell": {"a": 4.173, "c": 10.054}, "sites": [["Mg", "8e", 0, 0.25, 0.0874], ["N", "4a", 0, 0.75, 0.125], ["F", "4b", 0, 0.25, 0.375]], "relaxed_in": "r²SCAN", "starting_structure": "a calculated one from the Materials Project"}, "values": {"host_band_gap_eV": 3.6, "stable_charges": null, "transition_levels": [{"charges": "+2/+1", "above_valence_band_eV": null, "below_conduction_band_eV": null}, {"charges": "+1/0", "above_valence_band_eV": null, "below_conduction_band_eV": null}, {"charges": "0/-1", "above_valence_band_eV": 1.16, "below_conduction_band_eV": 2.44, "kind": "hole localised at the defect"}], "formation_energy_with_fermi_level_at_valence_band_top_eV": {"+2": 1.57, "+1": null, "0": 2.94, "-1": 4.1}, "formation_energy_with_fermi_level_in_mid_gap_eV": 2.3, "growth_for_these_energies": {"favours_the_defect": "most", "chemical_potentials_from_elements_at_0_K_eV": {"F": -5.37}, "in_equilibrium_with": ["N₂ gas at 1000 K and 1 bar", "solid Mg₃N₂ from the Materials Project", "solid Mg₃NF₃ from the Materials Project"]}, "opposite_growth": {"chemical_potentials_from_elements_at_0_K_eV": {"F": -5.8}, "in_equilibrium_with": ["elemental Mg", "solid Mg₃N₂ from the Materials Project", "solid Mg₃NF₃ from the Materials Project"], "adds_to_formation_energy_eV": 0.43}, "unpaired_electrons": {"+2": 1, "+1": 0, "0": 1, "-1": 0}, "capture_of_a_carrier": {"charge_before": 0, "captures": "electron", "zero_phonon_line_eV": 2.44, "relaxation_energy_eV": 1.13, "mean_phonon_energy_meV": 58, "huang_rhys_factor": 19.4, "classical_barrier_to_nonradiative_capture_eV": 0.38, "emission_peak_if_radiative_eV": 1.31, "emission_width_at_300_K_eV": 0.67}}, "ground_state": {"method": "r²SCAN", "program": "our DFT code", "energy_above_hull_meV_per_atom": 4, "magnetic_order": "none"}, "notes_on_the_results": {"notes": ["Aligned by the mean electrostatic potential, HSE06's valence-band top lies 0.63 eV below r²SCAN's, and its conduction-band bottom 0.07 eV above r²SCAN's, whose gap is 2.90 eV with the supercell's settings. Unless it is said below, a deep level stays put while those edges move, so its depth changes by that edge's shift.", "The formation energies and levels are from single points in our DFT code with r²SCAN, at the same k-point, on the structures that VASP relaxed: the perfect cell's and the defect's at charges of +3, +2, +1, 0 and −1, and also as the trapped hole distorts it. The elements' energies are our DFT code's too, as the chemical potentials are. The structures, the spins, the orbitals that decide which states count and the relaxation that follows a capture are VASP's. So are r²SCAN's own gap and band edges above, and the energy by which the perfect crystal traps a carrier, which therefore compares only roughly with the energies here.", "The charges' crossing (+2/−1) lies 0.84 eV above the valence-band top. At the level (0/−1) the hole is localised on a single N (one with 6 Mg neighbours). Its energy is taken from the orbital that it empties, in the distorted cell with that orbital filled, since r²SCAN would spread it out, and moves with the valence-band top from r²SCAN to HSE06.", "At a charge of −1, it has 4 Mg at 1.96 to 2.33 Å and 2 F at 2.27 to 2.34 Å, and 2 F atoms have moved 0.7 to 0.8 Å away from it. At a charge of +2, with one unpaired electron and 88% of the atoms' spin on two N, it has 5 Mg at 2.08 to 2.45 Å, and one N atom has moved 2.2 Å away from it. At a charge of 0 the defect has the localised hole. 64% of its orbital is on one N, with 13% on another N and 7% on one F nearby. The first N's 6 bonds to Mg, of 2.07 to 2.17 Å, lengthen by between 0.01 and 0.11 Å. Farther out, one F at 2.68 Å moves most, by 0.63 Å.", "These energies put the crystal 4 meV per atom above its competing phases of other formulas, which is within the functional's error, so it is taken as level with them, which narrows the chemical potentials' range or fixes them. From its element at 0 K, whatever else that would form, it costs 5.37 eV less.", "At a charge of 0 the defect can capture an electron from the conduction-band bottom, which frees 2.44 eV. The atoms then move, by 3.8 amu^½ Å in mass-weighted distance, and give 1.13 eV to phonons, so the emission peaks at 1.31 eV. Of that relaxation, 0.35 eV is the correction for the cell's size, mostly for the ions' polarisation beyond it. The motion and its forces are only those within the cell. By the forces that set off that motion, the phonons' mean energy is 58 meV, and so the Huang–Rhys factor is 19. That makes the band 0.60 eV wide at half its height in the cold, and 0.67 eV at 300 K. The two states' parabolas cross 0.38 eV up, which is the classical barrier to capture without light. Any error in HSE06's gap passes into these energies. Stiff modes rule the phonons' mean energy, so the Huang–Rhys factor is a lower bound. In our tests in GaN, this method's emission peaks were 0.15 to 0.9 eV too low.", "These further numbers aren't settled. A state at a charge of +3 isn't counted, since this method can't put a further, loosely held hole on the same footing as the trapped first one. If it is counted, then by r²SCAN's own states, at +3, +2, +1, 0 and −1, without the trapped one, (+3/−1) lies 0.91 eV above the valence-band top.", "The closed shell at a charge of +1 came out unstable beside a stable open one, from whose structure it wasn't started. So a lower form or spin of it may have been missed, and its energy and levels aren't settled. By this method a hole also traps itself in the perfect crystal, by 0.33 eV, so no more than the rest of its depth binds it to the defect.", "These numbers aren't settled, and are only for information. The charges that came out stable are +2, 0 and −1. With the Fermi level at the valence-band top, the formation energy came out at 3.34 eV at a charge of +1. Counted from the valence-band top, the runs put the level (+2/0) at 0.68 eV.", "Its structure at a charge of +1 isn't described here, and may differ by bonds that are broken or made. Each charge's spin was chosen at a k-point that splits degenerate levels, and in PBEsol unless another came close there, so a higher one may be the true one. Only its likeliest places were calculated, so a lower one may have been missed. At a charge of +2 it has pushed one N so far that it may have taken that atom's site, and left that atom as the interstitial. The two may then cost less apart. Only the nearest neighbours are listed, so longer bonds may be left out. HSE06 often makes so wide a gap too narrow, by a few tenths of an eV or, in the widest, by over 2 eV, so levels may lie further from one edge or both than is given, and one just inside the true gap may be missed. The edges' error also passes into the formation energies of charged states, and of those with a shallow or localised carrier."]}, "run_times": {"this_property": ["Our DFT code, r²SCAN single point, 8 runs: from 5 s (8 atoms, 128 k-points) to 74 s (73 atoms, 1 k-point, spin-polarised) on 4 vCPUs, summing to 4.5 min.", "Our DFT code, HSE06 single point with band energies (8 atoms, 147 k-points, bands at 2 k-points): 20 s on 16 vCPUs (AMD EPYC).", "Our DFT code, r²SCAN single point with band energies, 2 runs (8 atoms, 243 k-points): 4 s (bands at 4 k-points) and 11 s (bands at 19 k-points) on 4 vCPUs.", "Our DFT code, r²SCAN DFPT Γ-point phonons, permittivity and Born charges with their ground state (8 atoms, 200 k-points, further k-points of its own for the field's response): 12 s on 16 vCPUs (AMD EPYC).", "pydefect, finite-size charge corrections, 28 runs: 2 to 5 s each on 4 vCPUs, summing to 69 s.", "Its runs, timed or not, include those on the perfect crystal, and any on an element, but not those behind its hull of competing phases."]}}